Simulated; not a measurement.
{"defect": "a vacancy of O", "place": "0.7 Å into the amorphous SiO₂ from interface 1, Si(110) under SiO₂", "stack": "SiO₂ on Si(110)", "series": ["the O vacancy in a stack of SiO₂ on Si(110), by its depth at interface 1, Si(110) under SiO₂"], "model": "The clean cell has 231 atoms and is 10.9 × 11.5 Å in the plane. It repeats 19 Å of Si and 12 Å of amorphous SiO₂, with no vacuum. In the plane the Si has r²SCAN's lattice constant (a = 5.444 Å). The film is one small, fully bonded network of about 2.3 g/cm³, which stands in for the glass. The channel's atoms with one, two and three bonds to O number 10, 1 and 0 at interface 1, and 10, 0 and 0 at interface 2. The cell is one of 48 networks that were annealed by switching bonds under a model of springs, with six H atoms on chosen sorts of site. The learned potential PET-MAD relaxed the lowest, and r²SCAN chose among eight for a low energy, a clean gap, a small field in the channel and a usual density. The cell was aged until 47 anneals and pushes with PET-MAD proposed nothing that r²SCAN put 0.01 eV lower. r²SCAN then relaxed its atoms and its period. A real interface has many local structures, and this is only one.", "method": "Plane-wave PAW DFT in our DFT code, with waves that fade out about a cutoff of 510 eV and end at 561, the one k-point (¼, ¼, ¼) and 0.01 eV of Gaussian smearing. The meta-GGA r²SCAN and the screened hybrid HSE06 each relaxed all the atoms, at a fixed lattice. The learned potential PET-MAD, which knows no charge, relaxed 46 starts near this site and proposed 10 forms. Rough neutral single points, and then the relaxed states' orbitals, suggested which charges could be stable with the Fermi level between about -1.6 and 2.7 eV on HSE06's scale below. No charge past ±4 was tried, nor past ±2 in a cell that differs from the clean one only by an O atom or an added H. r²SCAN relaxed the likeliest forms, and some that were built by rule, with the charge +2, +1, 0, −1 or −2. In each charge that it held, it also relaxed any new form among the lowest two that another learned potential found from those forms and 32 or more distortions. That search had two rounds, whose starts and forms are counted together, repeats included. The second had more and other distortions, and handed up to twice as many forms to r²SCAN. HSE06 relaxed the lowest of them and further starts, with the charge 0. Each charge's lowest state was then solved again, in every functional, with a free spin and a search for lower electronic states. A charge counts only if it stays at the defect. Its periodic images are removed by this study's own solution of Komsa and Pasquarello's model, with a Gaussian charge and a fitted dipole between layers of calculated permittivity, lined up at the far atoms. As a check, HSE06 relaxed each state again in a cell of twice the area, without that search. A layer's band edges are calculated apart, in the same functional on a k-mesh, and lined up by the potential at its inner atoms. They are the bulk material's, and lack a thin layer's confinement, though a monolayer's are those of the lone sheet. A crystal's have r²SCAN's shift from spin–orbit coupling, which nothing else has, and a glass's lie in the tails of its bands. No energy has vibrations or temperature.", "known_errors": "Against 10 measured levels of dangling bonds at Si and SiC under SiO₂, HSE06 was 0.58 eV off on average (28% of the gap). That failed our check, as it did no better between like cases than predicting no change. On Si its +1/0 levels were on average 0.31 eV too low (28%), and its 0/−1 levels 0.13 eV too high (12%). On SiC those of a C adatom over a second-layer C, which may not be the measured centre, were 2.01 eV too high (62%). Against 46 measured levels of main-group defects in bulk crystals, placed in the middle of such stacks' channels, HSE06 gave a value for 43, and was 0.13 eV off on average (7% of the gap). That missed our marks, but beat predicting no change between like cases. Against 24 measured levels of transition metals placed likewise, HSE06 was 0.18 eV off on average (13% of the gap). That passed our check. Against 9 measured levels in insulators, which are less surely assigned, HSE06 gave a value for 7, and was 0.54 eV off on average (8% of the insulator's calculated gap), mostly too low. That missed our marks, but beat predicting no change between like cases. Against 36 measured valence offsets at insulators, HSE06 was 0.73 eV off on average (36% of their size), mostly too low. That missed our marks, but beat predicting no change between like cases. HSE06's isotropic hyperfine couplings were a median of 22% from 9 measured ones. That missed our marks, but beat predicting no change between like cases. This stack's HSE06 barrier for holes from Si into amorphous SiO₂, as a mean over its interfaces, is 0.91 eV (20%) under the median of 4 laboratories' measurements. This stack's HSE06 barrier for electrons from the valence edge of Si into amorphous SiO₂, as a mean over its interfaces, is 0.33 eV (8%) under the median of 2 laboratories' measurements. A 4×4 k-mesh moved r²SCAN's formation energies of seven defects by up to 0.03 eV (about 1%) in a stack on Si that is 12 Å wide, and a Si vacancy's by 0.18 eV (about 5%) in one of 11 Å. The search for forms had one round unless the method says two, and it can miss a lower one, above all in a glass. After one round, a harder search put some charge over 0.1 eV lower in r²SCAN in 18 of 70 random defects, by 0.55 eV on average (19% of those formation energies) and up to 1.3. After two, a third round did so in 8 of 50 others, by 0.47 eV on average (23% of those formation energies) and up to 1.0. A state with fewer than two unpaired electrons had our DFT code's light search for lower electronic states, and its standard one lowered none of 180 such states. In 139 defects, VASP's r²SCAN levels on the same structures differed by 0.02 eV on average (0.8% of the first layer's HSE06 gap).", "notes": ["Other charges were tried only in r²SCAN, which gave none that HSE06 took up. This cell can't show a shallow level.", "The defect may have further levels in its own layer's wider gap, since a charge whose orbital lies in the bands of Si can't be kept on it here."], "conventions": "Edges, levels and orbitals count from each functional's own valence edge of Si, where that layer comes nearest to the defect. A formation energy has the Fermi level there, and exchanges atoms with O₂ molecules. Atoms keep their numbers in the clean stack. The near atoms' places count from the defect's centre, with z across the layers. Each is at its periodic image nearest that, so a bond may cross the cell's edge. An IAO charge is an atom's charge in our DFT code's intrinsic atomic orbitals.", "the_site_in_the_clean_stack_in_HSE06": {"atoms": [{"atom": "O176", "bonds_angstrom": ["Si 1.611", "Si 1.663"], "bond_angles_degrees": [141.0], "iao_charge": -0.89}], "distances_between_its_neighbours_angstrom": [3.09]}, "band_edges_eV": {"HSE06": {"Si": {"valence": 0.0, "conduction": 1.13}, "amorphous SiO₂": {"valence": -3.53, "conduction": 3.94}}, "HISS": {"Si": {"valence": 0.0, "conduction": 1.41}, "amorphous SiO₂": {"valence": -4.01, "conduction": 4.53}}, "TASK": {"Si": {"valence": 0.0, "conduction": 1.0}, "amorphous SiO₂": {"valence": -3.29, "conduction": 5.2}}, "r²SCAN": {"Si": {"valence": 0.0, "conduction": 0.76}, "amorphous SiO₂": {"valence": -2.95, "conduction": 3.41}}, "G₀W₀ from HSE06, in the bulk crystal, on HSE06's scale, with no like correction to the defect's levels": {"known_error": "G₀W₀'s edges aren't shown to be better than the hybrids'. It has no vertex terms or vibrations, its gap of Si is 1.41 eV, or 26% over the 1.12 measured at room temperature, and a start from r²SCAN made seven crystals' gaps 6 to 15% narrower.", "Si": {"valence": -0.55, "conduction": 0.86}}}, "lowest held charges as the Fermi level rises through the gap of Si": {"HSE06": ["0"], "HISS": ["0"], "TASK": ["0"], "r²SCAN": ["0"]}, "charge_states": [{"charge": "0", "formation_energy_eV": {"HSE06": 4.95, "HISS": 5.37, "r²SCAN": 5.06}, "in_HSE06": {"net_spin_moment_mu_B": 0, "atoms": [{"atom": "Si142", "bonds_angstrom": {"O207": 1.626, "O171": 1.638, "O175": 1.66, "Si116": 2.53}, "bond_angles_degrees": [100.8, 102.3, 104.3, 106.9, 108.7, 132.0], "iao_charge": 1.46, "iao_charge_in_the_clean_stack": 1.82}, {"atom": "Si116", "bonds_angstrom": {"Si114": 2.355, "Si115": 2.43, "Si108": 2.51, "Si142": 2.53}, "bond_angles_degrees": [99.1, 99.8, 101.8, 111.1, 111.1, 133.0], "iao_charge": -0.13, "iao_charge_in_the_clean_stack": 0.51}], "distances_across_the_defect_angstrom": {"Si142–Si116": 2.53}, "new_bonds_angstrom": {"Si116–Si142": 2.53}, "largest_move_of_a_host_atom_angstrom": {"within 5 Å": 0.32, "beyond": 0.12}, "included_correction_for_periodic_images_eV": 0.0, "near_atoms_angstrom": {"Si116": [-0.71, 0.3, -1.13], "Si142": [-0.07, 0.5, 1.32], "O207": [0.51, 2.01, 1.36], "O175": [0.86, -0.46, 2.3], "O171": [-1.51, 0.52, 2.1], "Si114": [-1.99, -1.64, -1.51], "Si108": [0.63, 0.32, -3.25], "O205": [2.5, -2.17, -0.46], "Si115": [-2.06, 2.3, -1.37], "O226": [-2.99, -1.77, -0.22], "O193": [2.48, 2.44, -0.25], "Si155": [1.35, 3.18, 0.62], "O179": [0.3, -3.56, -0.2], "Si120": [-0.62, -3.56, -1.57], "O227": [-2.94, 2.68, -0.02], "H123": [3.76, 0.3, 1.34], "Si137": [1.89, -3.57, 0.1]}}, "change of HSE06's formation energy in a cell of twice the area, eV": -0.01}], "to_add_to_HSE06's_formation_energies_eV": {"with O from amorphous SiO₂ that is in equilibrium with the element Si": -4.29}, "charges_tried_and_not_held": {"r²SCAN": {"+2": "a hole lay in the stack's own filled states, wholly or in part", "+1": "a hole lay in the stack's own filled states, wholly or in part", "−1": "an electron lay in the stack's own empty states, wholly or in part", "−2": "an electron lay in the stack's own empty states, wholly or in part"}}, "agreement_of_the_functionals": {"formation_energies_of_one_sign": "1 of 1"}, "run_times": ["r²SCAN relaxation in our DFT code, 10 runs (230 to 231 atoms): 48 to 677 s each on 16 vCPUs (AMD EPYC, AMD EPYC 9755, Intel Xeon).", "search of the defect's forms with the learned potential PET-MAD, 2 runs (230 atoms): 229 to 296 s each on 16 vCPUs (AMD EPYC).", "r²SCAN single point with a search for lower states in our DFT code, 2 runs (230 to 231 atoms): 91 to 142 s each on 16 vCPUs (AMD EPYC).", "r²SCAN rough single points on the proposed forms in our DFT code, 2 runs (230 atoms): 17 to 70 s each on 16 vCPUs (AMD EPYC).", "relaxations with a learned potential, and not DFT, 2 runs (230 atoms): 4 to 11 s each on one shared H100.", "HSE06 relaxation in our DFT code, 2 runs (230 to 231 atoms): 187 to 241 s each on 16 vCPUs (AMD EPYC).", "HSE06 single point with a search for lower states in our DFT code (231 atoms): 36 s on one H100.", "HSE06 single point with a search for lower states in our DFT code (230 atoms): 784 s on 16 vCPUs (AMD EPYC).", "HISS single point with a search for lower states in our DFT code (230 atoms): 1,500 s on 16 vCPUs (AMD EPYC 9755).", "HISS single point with a search for lower states in our DFT code (231 atoms): 59 s on one H100.", "TASK single point with a search for lower states in our DFT code, 2 runs (230 to 231 atoms): 85 to 152 s each on 16 vCPUs (AMD EPYC, Intel Xeon).", "HSE06 relaxation in our DFT code (462 atoms): 34 s on one H200.", "HSE06 relaxation in our DFT code (461 atoms): 1,349 s on 32 vCPUs (Intel Xeon)."]}